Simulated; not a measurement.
{"fragment": "CH3O", "formula": "CH3O", "covered_by": "PF3*, 3 in the cell, or 3.0 a nm²", "face": "Rh(111)", "about": "Part of a network of reactions for the thermal atomic layer deposition of Rh on itself. The slab was cut from the crystal at rev-vdW-DF2's lattice (a = 3.811 Å), and is 6.6 Å thick, with its lowest 50% of atoms held. In rev-vdW-DF2's tests of this slab with Cl, CO and an adatom, a finer k-mesh than the energies' moved an energy of adsorption by up to 0.01 eV (0.6%), a wider cell (where the site was the same) by 0.04 eV (2.1%), and more held layers by 0.06 eV (3.0%), where the percentages are of those energies' mean size. The clean slab has no moment in rev-vdW-DF2, but r²SCAN+rVV10 has a magnetic state that is 3 meV an atom lower, which isn't used.", "method": "Plane-wave PAW DFT in our DFT code. rev-vdW-DF2 made the structures and vibrations, from starts that learned potentials proposed, and r²SCAN+rVV10, optB88-vdW and RPBE are single points on those structures. optB88-vdW is close kin to rev-vdW-DF2, so their agreement shows little. RPBE has no dispersion, so it binds large fragments too weakly, to the slab and to each other. A star marks what is adsorbed. Energies are electronic, with no zero-point energy unless they say so. PET-MAD ran with D3 dispersion. The slab is Rh64, with its lowest 32 atoms held, in a cell of 1.01 nm² by 22.5 Å, with a dipole correction. Its k-mesh is 2×2 shifted for structures and 3×3 shifted for energies, which are extrapolated from a Gaussian smearing of 0.2 eV. Each energy had a search for lower electronic states. rev-vdW-DF2's also tested for a magnet, and the other methods have spin only where it found one. In a bond or a structure the slab's atoms are marked (s) and the layer's (l), and z is from the slab's highest atom under the layer alone. Atoms count as bonded within 1.22 times the sum of their covalent radii plus 0.1 Å, and hollows of different stacking aren't told apart. Wavenumbers are with the slab held still, so by the reduced mass the stretch of a bond to one of its atoms is too low, by up to about half where that atom is much the lighter. The layer is held still too, so the stretch of a heavy atom's bond to one of its light atoms can be several times too low. The layer's copies are spectators, and whatever the equation names is added to them. Every structure has that same count, which stay whole on the slab but are arranged anew, and its energy is taken against the layer alone, as its own search arranged it, which needn't be the lowest way. What is added can squeeze the spectators into the rest of a small cell, which can cost more than on a wide face at this coverage. Only a metal atom that is added, bare or in a complex, may bond to spectators, and not if one of its ligands is their like. Any other bond to one counts as another species, and so as another step. Whether such a layer would form, or last at a process's temperature, isn't tested here.", "the_layer_alone_in_rev-vdW-DF2": {"copies_by_their_bonds": {"P to 1 Rh": 3}}, "known_errors": ["Against 9 binding energies of H, O and small molecules on Ru, Rh and Ir, derived from measurements, the mean absolute error was 0.33 eV (29% of the mean size) in rev-vdW-DF2, 0.49 (43%) in r²SCAN+rVV10, 0.33 (29%) in optB88-vdW and 0.29 (25%) in RPBE. In rev-vdW-DF2, all of them were too strong. RPBE's error is mostly that of NH₃ and two alkanes, which it binds too weakly or not at all. In rev-vdW-DF2, 7 differences between them of over 0.2 eV (0.61 on average) were 25% off, and 100% had the right sign. So rev-vdW-DF2 missed our pass mark (0.2 eV and 25%, with differences under 50% off and 85% right in sign). Trends between faces are barely tested. No measured case had a halogen, a precursor or a large ligand, or was on Mo or a compound.", "That check is of clean faces. Among spectators only two values were checked, water's binding among O on Ru and CO's barrier to burning among O on Rh (with 0.44 of a layer, against the measured 0.5), and the mean absolute error was 0.18 eV (20% of the mean size) in rev-vdW-DF2, 0.33 (37%) in r²SCAN+rVV10, 0.18 (21%) in optB88-vdW and 0.27 (30%) in RPBE. These are too few for a pass.", "A lower arrangement may exist. A fragment that is no step's reactant has seldom had such a start.", "Of 161 random states and tops on covered faces, a search twice as long from another seed found one lower by over 0.1 eV for 29 (18%), by 1.12 eV at most, and only a higher one for 25. It found one for 1 of the 2 that had none.", "In 14 random cases with no spin in the narrower cells, VASP's r²SCAN+rVV10 gave the saddles' heights over their two ends within 0.008 eV of this program's on average (1.0% of their mean size), and 0.04 eV at worst."], "search": "The learned potential PET-MAD relaxed 72 starts, and then 32 changes to the lowest. Some were set aside, as it broke up (3 starts). Another learned potential relaxed the lowest again. DFT relaxed 5 of the proposed structures.", "reaction": "CH4(g) + H2O(g) → CH3O* + 1.5 H2(g)", "its_energy_eV": {"covered": {"rev-vdW-DF2": 0.79, "r²SCAN+rVV10": 0.76, "optB88-vdW": 0.68, "RPBE": 1.72, "range": "1.04 eV, 105% of their mean size (0.11 eV without RPBE)", "signs": "agree"}, "clean": {"rev-vdW-DF2": 0.84, "r²SCAN+rVV10": 0.79, "optB88-vdW": 0.76, "RPBE": 1.68}}, "rise_from_the_clean_face_eV": {"rev-vdW-DF2": -0.04, "r²SCAN+rVV10": -0.04, "optB88-vdW": -0.08, "RPBE": 0.04, "range": "0.12 eV, of values near zero (0.04 eV without RPBE)", "signs": "differ, but only by RPBE's"}, "in_rev-vdW-DF2": {"bonded": "O to 3 Rh", "bonded_on_the_clean_face": "O to 3 Rh", "bonds_to_the_slab_Å": {"O5–Rh(s)": [2.1, 2.14, 2.17]}, "own_bonds_Å": {"C1–H2": 1.1, "C1–H3": 1.1, "C1–H4": 1.1, "C1–O5": 1.44}, "bader_charge_e": -0.37, "bader_charges_e": {"C1": 0.46, "H2": 0.05, "H3": 0.04, "H4": 0.04, "O5": -0.97}, "work_function_eV": {"the_layer_alone": 5.61, "with_it": 5.22}, "wavenumbers_cm-1": "104 118 171 279 307 325 959 1118 1120 1403 1423 1425 2935 3015 3031", "to_the_nearest_spectators_Å": ["H2–F(l) 2.64", "H2–F(l) 2.66", "H4–F(l) 3.09"], "structure_Å": "C1 0.00 0.00 2.73; H2 0.89 -0.47 3.17; H3 -0.91 -0.51 3.08; H4 -0.03 1.07 2.99; O5 0.08 -0.13 1.30; Rh(s) 0.11 -1.75 -0.15; Rh(s) -1.25 0.62 -0.15; Rh(s) 1.47 0.62 -0.14; F(l) 3.51 -0.61 2.91; F(l) 0.71 -3.12 2.98; F(l) 0.86 4.02 2.92"}, "run_times": ["a search for a fragment's layers with the learned potential PET-MAD (96 atoms): 1,648 s on 16 vCPUs (AMD EPYC).", "anneals by molecular dynamics, and relaxations with a learned potential, and not DFT (76 atoms): 96 s on one shared H100.", "relaxations with a learned potential, and not DFT, 2 runs (76 to 81 atoms): 1 to 2 s each on one shared H100.", "rev-vdW-DF2 relaxation of a slab in our DFT code, 9 runs (76 to 81 atoms): 60 to 373 s each on 16 vCPUs (AMD EPYC, Intel Xeon).", "rev-vdW-DF2 single point on a slab in our DFT code, with a search for lower electronic states, 3 runs (76 to 81 atoms): 48 to 480 s each on 16 vCPUs (AMD EPYC, Intel Xeon).", "a search for a fragment's poses with the learned potential PET-MAD (69 atoms): 113 s on 16 vCPUs (AMD EPYC).", "a search for a fragment's poses among spectators with the learned potential PET-MAD (81 atoms): 415 s on 16 vCPUs (Intel Xeon).", "r²SCAN+rVV10 single point on a slab in our DFT code, with a search for lower electronic states, 2 runs (76 to 81 atoms): 117 to 249 s each on 16 vCPUs (AMD EPYC, Intel Xeon).", "optB88-vdW single point on a slab in our DFT code, with a search for lower electronic states, 2 runs (76 to 81 atoms): 39 to 56 s each on 16 vCPUs (AMD EPYC).", "RPBE single point on a slab in our DFT code, with a search for lower electronic states, 2 runs (76 to 81 atoms): 44 to 78 s each on 16 vCPUs (AMD EPYC).", "rev-vdW-DF2 force constants of an adsorbate by finite differences in our DFT code (81 atoms): 447 s on 16 vCPUs (AMD EPYC)."]}